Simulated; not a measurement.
{"formula": "CsHoZnTe3", "space_group": "Cmcm", "property": "relaxed structure and ground state", "method": {"name": "rev-vdW-DF2", "program": "VASP 6.6.1", "in_general": "The crystal is relaxed with density functional theory in VASP, a plane-wave PAW code, using rev-vdW-DF2, a nonlocal van der Waals functional, with spin. DFT starts from a learned potential's guess (PET-MAD or PET-OMat) where that lies near the starting structure, and from the starting structure too where the guess goes far. A few collinear magnetic orders are tried wherever a moment survives, and the relaxation keeps the starting symmetry unless such an order lowers it. All this is at 0 K, for perfectly ordered crystals, without zero-point energy, spin–orbit coupling or a Hubbard U. VASP gives the energies, forces and stresses, and our own optimiser moves the atoms and the cell, with the stress corrected for the finite cutoff.", "caveats": ["Holding 4f in the core can leave false steps in formation energy against La and Lu, which keep it in the valence. We haven't measured them in rev-vdW-DF2. A frozen 4f shell overstates the lanthanides' contraction. In our r²SCAN tests against measured cells, insulators' volumes were typically 2% too large with Pr or Nd and 1 to 2% too small with Dy to Tm, against 0.5% too large with Y, La or Lu.", "Spin–orbit coupling, which is left out, may narrow this gap. In our tests on 257 tellurides, pooled over methods from PBE and r²SCAN to hybrids and G₀W₀, it took 0.2 eV off the gap in the median, and up to 0.6.", "Our PAW files hold the 4f electrons of Ho in the core, as those of a trivalent ion, so its 4f moments and levels are left out unless a method treats that shell by name."]}, "notes": ["Ho is calculated as trivalent, with its 4f electrons held in the core, so their moment and levels are left out.", "Holding 4f in the core can leave false steps in formation energy against La and Lu, which keep it in the valence. We haven't measured them in rev-vdW-DF2. A frozen 4f shell overstates the lanthanides' contraction. In our r²SCAN tests against measured cells, insulators' volumes were typically 2% too large with Pr or Nd and 1 to 2% too small with Dy to Tm, against 0.5% too large with Y, La or Lu."], "structure": {"cell": {"a": 4.372, "b": 16.721, "c": 11.564}, "sites": [["Cs", "4c", 0, 0.2542, 0.25], ["Ho", "4a", 0, 0, 0], ["Zn", "4c", 0, 0.5401, 0.25], ["Te", "4c", 0, 0.9401, 0.25], ["Te", "8f", 0, 0.3765, 0.5547]], "relaxed_in": "rev-vdW-DF2", "starting_structure": "a measured one from the Crystallography Open Database", "before_relaxation": {"space_group": "Cmcm", "cell": {"a": 4.376, "b": 16.721, "c": 11.582}, "sites": [["Cs", "4c", 0, 0.2555, 0.25], ["Ho", "4a", 0, 0, 0], ["Zn", "4c", 0, 0.5397, 0.25], ["Te", "4c", 0, 0.9411, 0.25], ["Te", "8f", 0, 0.3776, 0.556]]}}, "values": {"volume_Å3_per_atom": 35.22, "density_g_per_cm3": 5.86, "formation_energy_eV_per_atom": -1.103, "band_gap_eV": 1.28, "least_direct_gap_eV": 1.28, "magnetic_order_without_4f_moments": "none"}, "measured": ["Measured at 153 K: a = 4.376 Å, b = 16.721 Å and c = 11.582 Å (Yao et al., Inorganic Chemistry, 2004; COD 4312035). The relaxed volume is 0.2% smaller. In the measured cell, the relaxed fractional coordinates put every atom within 0.03 Å of its measured place."], "notes_on_the_results": {"notes": ["Relaxed CsHoZnTe₃: space group Cmcm, 12 atoms in the primitive cell, 35.22 Å³ per atom, 5.86 g/cm³", "Neighbours: Cs has 8 Te (2 at 3.80, 4 at 3.83 and 2 at 4.07 Å). Ho has 6 Te (2 at 3.06 and 4 at 3.07 Å) [HoTe₆ octahedron]. Zn has 4 Te (2 at 2.65 and 2 at 2.75 Å) [ZnTe₄ tetrahedron, angles 105 to 117°]. Te1 has 2 Zn at 2.75 Å (105° apart), 2 Ho at 3.06 Å and 2 Cs at 3.80 Å. Te2 has 1 Zn at 2.65 Å, 2 Ho at 3.07 Å and 3 Cs (2 at 3.83 and 1 at 4.07 Å). The shortest Ho–Zn distance is 3.69 Å.", "Formation energy: −1.103 eV per atom, from bcc Cs (space group Im-3m), hcp Ho (space group P6_3/mmc), hcp Zn (space group P6_3/mmc) and trigonal Te (space group P3_121).", "Magnetism: no moments survive from a start with parallel spins. Ho's 4f moment is left out, since its 4f electrons are held in the core.", "Band gap (rev-vdW-DF2): 1.28 eV, direct, at Γ. Spin–orbit coupling, which is left out, may narrow this gap. In our tests on 257 tellurides, pooled over methods from PBE and r²SCAN to hybrids and G₀W₀, it took 0.2 eV off the gap in the median, and up to 0.6."]}, "run_times": {"this_calculation": ["VASP, rev-vdW-DF2 single point (12 atoms, 12 k-points, spin-polarised, light settings): 66 s on 16 vCPUs (AMD EPYC).", "The learned potential PET-OMat, finite-difference Hessian to precondition DFT's relaxation, 2 runs (12 atoms): 8 to 12 s each on 4 vCPUs (AMD EPYC).", "VASP, rev-vdW-DF2 relaxation, 2 runs (12 atoms): 3.4 min (81 k-points, 3 steps) and 4.1 min (12 k-points, 4 steps) on 16 vCPUs (AMD EPYC).", "VASP, rev-vdW-DF2 single point with band energies (12 atoms, 24 k-points, bands at 57 k-points): 2.7 min on 16 vCPUs (AMD EPYC).", "Together these used 3.0 vCPU-hours."]}}